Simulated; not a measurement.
{"formula": "Ta6NbCo6", "space_group": "R-3m", "property": "orbital make-up of the electronic states", "method": {"name": "r²SCAN, with Löwdin's projections of the states", "program": "our DFT code", "known_error": "In our tests on 61 crystals, our DFT code and VASP agreed within 0.05 eV on a centre and 1 point on a share nine times in ten, but another choice of orbitals often changes a share by 10 to 60% of itself, and typically moves a centre by 0.1 eV, or by 0.3 for an early metal's d and 0.7 for a metal's p."}, "notes": ["Our DFT code projects the states on free atoms' orbitals, made orthogonal by Löwdin's method, and our own script averages over energy, so counts and shares are approximate.", "A shell's centre is the mean energy of the middle 80% of its filled states, over all its element's atoms, and its marks are the means around their 10% and 90% points. Its count includes its share of the bonds, so a formally empty shell has one too.", "Energies are from the Fermi level, and states are counted down to −12 eV, or −17 for Ta 5d and Nb 4d. A shell may have gaps between its marks, so its centre is a mean and needn't be a level. Weight in a distant band can pull a mark far out, and the centre too.", "Densities of states are of both spins, and are converged to about 5%, except beside narrow peaks and in dips. Those at the Fermi level are averaged over about 0.1 eV, so beside a steep edge they take in its tail.", "The rest of the states lies in shells that aren't named, such as most elements' outer s, or in no orbital, as between the atoms. Most metals' empty p shells aren't projected on, so their neighbours' counts and shares take in part of that weight.", "These states are calculated without spin–orbit coupling, which would split Ta 5d.", "The remaining notes are on the crystal's structure and ground state.", "r²SCAN puts the magnetic metals Cr, Fe and Co too low in energy beside many of their compounds, so one that has been made can seem unstable, most of all where that element is among its competing phases."], "caution": "The crystal's structure or ground state is in some doubt; see the notes after the results.", "structure": {"cell": {"a": 4.94, "c": 26.16}, "sites": [["Ta", "6c", 0, 0, 0.1655], ["Ta", "6c", 0, 0, 0.3458], ["Ta", "6c", 0, 0, 0.4501], ["Nb", "3a", 0, 0, 0], ["Co", "18h", 0.1627, 0.8373, 0.745]], "relaxed_in": "r²SCAN", "starting_structure": "a calculated one from the Open Quantum Materials Database"}, "values": {"filled_shells": {"Ta 5d": {"electrons_per_atom": 4.1, "centre_eV": -2.44, "lower_mark_eV": -4.7, "upper_mark_eV": -0.5}, "Nb 4d": {"electrons_per_atom": 4.5, "centre_eV": -2.81, "lower_mark_eV": -4.9, "upper_mark_eV": -0.7}, "Co 3d": {"electrons_per_atom": 7.8, "centre_eV": -2.21, "lower_mark_eV": -3.9, "upper_mark_eV": -0.7}}, "states_at_the_fermi_level_per_eV_per_atom": 0.93, "mean_states_per_eV_per_atom_in_ranges_from_the_fermi_level": {"−1.5 to 0 eV": 1.21, "−0.3 to 0 eV": 0.92, "0 to 0.3 eV": 0.9, "0 to 1.5 eV": 0.87}, "shares_at_the_fermi_level_percent": {"Co 3d": 43, "Ta 5d": 42, "Nb 4d": 4, "the rest": 11}, "states_at_the_fermi_level_per_eV_per_atom_of_its_element": {"Ta 5d": 0.84, "Nb 4d": 0.49, "Co 3d": 0.87}}, "ground_state": {"method": "r²SCAN", "program": "our DFT code", "energy_above_hull_meV_per_atom": 60, "magnetic_order": "ferrimagnetic", "kind_of_order_is_decided_in_this_method": false}, "notes_on_the_results": {"notes": ["Within 1.5 eV of the Fermi level the density of states, per eV and atom and averaged over about 0.1 eV, is highest (1.43) at −1.15 eV. Within 1.5 eV of the Fermi level it is lowest (0.74) at +0.95 eV.", "The remaining notes are on the crystal's structure and ground state.", "The magnetic order is undecided, since the lowest states are too close to rank with confidence. DFT often gives a metal weak moments that the real one lacks, so this one's may not be real.", "In its magnetic order, a distortion strains the crystal by up to 0.7%, which is averaged out in the structure that is given."]}, "run_times": {"this_property": ["Our DFT code, r²SCAN single point with density of states (13 atoms, 9×9×9 k-mesh, 16×16×16 k-mesh for the density of states, spin-polarised): 8.5 min on 16 vCPUs (AMD EPYC)."]}}